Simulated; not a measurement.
{"formula": "FeCoIrAl", "space_group": "F-43m", "property": "relaxed structure and formation energy", "method": {"name": "r²SCAN", "program": "dft", "known_error": "On magnetic metals in our tests, it missed measured formation enthalpies by 0.08 eV per atom and volumes by 2% on average. Its competing phases and elements may have used any of our builds. Put on one zero, their energies agreed within 0.13 meV per atom in nine of ten, but about one magnetic run in fifty ended in another state."}, "notes": ["A learned potential took the relaxation's first steps, and DFT finished it. No distortion of lower symmetry was looked for, except any that an order of spins or orbitals brings, so the crystal may be unstable against one.", "The values with spin–orbit coupling rest on a further run, with no atom moved and the spins started along c. All the others leave it out.", "The hull is built from a list of measured and predicted phases of these elements, in the same method. Most of those were relaxed by a learned potential and then loosely by DFT, which in a few left the potential's cell as it was.", "In our tests the cohesive energies of 22 transition metals missed by 0.4 eV per atom on average, and a compound carries its elements' errors in proportion.", "The states at the Fermi level are averaged over about 0.1 eV.", "Our list of phases has no other structure of this formula, so none was compared.", "r²SCAN puts the magnetic metals Cr, Fe and Co too low in energy beside many of their compounds, so one that has been made can seem unstable, most of all where that element is among its competing phases. In our tests, the formation energies of CoSb, Co₂P, Zr₂Co, HfCo₂, FeGe, FeSi and Cr₃Si lay about 0.1 to 0.2 eV per atom above measured ones, but those of Pt's alloys with Cr or Fe (CrPt₃, FePt, FePt₃ and Fe₃Pt) lay about as far below.", "r²SCAN can give a metal moments that are too large, or that the real one lacks, and can choose the wrong order."], "values": {"formation_energy_eV_per_atom": -0.557, "energy_above_hull_meV_per_atom": 71, "cohesive_energy_eV_per_atom": 5.58, "band_gap_eV": 0.0, "states_at_fermi_level_per_eV_per_atom": 0.15, "unenhanced_sommerfeld_coefficient_mJ_per_K2_per_mol_of_atoms": 0.36, "density_g_per_cm3": 10.93, "volume_Å3_per_atom": 12.68, "magnetic_order": "ferromagnetic", "kind_of_order_is_decided_in_this_method": true, "net_moment_μB_per_formula_unit": 5.0, "formation_energy_with_spin_orbit_eV_per_atom": -0.548, "band_gap_with_spin_orbit_eV": 0.0, "states_at_fermi_level_with_spin_orbit_per_eV_per_atom": 0.16, "dimensions_of_bonding": 3, "is_polar": false, "nearest_neighbours_Å": {"Co–Al": 2.54, "Fe–Co": 2.54, "Fe–Ir": 2.54}, "neighbours": {"Fe": "4 Co at 2.54 Å, 4 Ir at 2.54 Å and 6 Al at 2.94 Å", "Co": "4 Fe at 2.54 Å, 4 Al at 2.54 Å and 6 Ir at 2.94 Å", "Ir": "4 Fe at 2.54 Å, 4 Al at 2.54 Å and 6 Co at 2.94 Å", "Al": "4 Co at 2.54 Å, 4 Ir at 2.54 Å and 6 Fe at 2.94 Å"}, "lowest_mixture_of_other_formulas": [{"formula": "IrAl", "space_group": "Pm-3m", "share_of_atoms": 0.5, "formation_energy_eV_per_atom": -1.037, "structure_is_from": "the Materials Project"}, {"formula": "FeCo", "space_group": "Pm-3m", "share_of_atoms": 0.5, "formation_energy_eV_per_atom": -0.219, "structure_is_from": "the Materials Project"}], "energy_above_that_mixture_meV_per_atom": 71}, "structure": {"cell": {"a": 5.876}, "sites": [["Fe", "4a", 0, 0, 0], ["Co", "4c", 0.25, 0.25, 0.25], ["Ir", "4d", 0.75, 0.75, 0.75], ["Al", "4b", 0.5, 0.5, 0.5]], "relaxed_in": "r²SCAN", "before_relaxation": {"source": "a calculated one from the Open Quantum Materials Database", "space_group": "F-43m", "cell": {"a": 5.883}, "sites": [["Fe", "4a", 0, 0, 0], ["Co", "4c", 0.25, 0.25, 0.25], ["Ir", "4d", 0.75, 0.75, 0.75], ["Al", "4b", 0.5, 0.5, 0.5]]}}, "notes_on_the_results": {"notes": ["The formation energy is relative to ferromagnetic bcc Fe, ferromagnetic fcc Co (lower in r²SCAN than its usual form), fcc Ir and fcc Al."]}, "run_times": {"relaxation_and_ground_state": ["The learned potential PET-OMat, first guess at the structure, which DFT may not use (4 atoms): 8 s on 4 vCPUs (AMD EPYC).", "r²SCAN single point, 13 runs: from 5 s (4 atoms, 9×9×9 k-mesh, light settings) to 42 s (16 atoms, 216 k-points, spin-polarised, light settings) on 4 vCPUs (AMD EPYC), summing to 3.5 min.", "r²SCAN single point (16 atoms, 216 k-points, spin-polarised, light settings): 14 s on 16 vCPUs (AMD EPYC).", "r²SCAN relaxation (4 atoms, 9×9×9 k-mesh, spin-polarised, 4 steps): 13 s on 4 vCPUs (AMD EPYC).", "r²SCAN relaxation, 3 runs (spin-polarised, 5 steps): from 9 s (4 atoms, 16×16×16 k-mesh) to 11 s (8 atoms, 392 k-points) on 16 vCPUs (AMD EPYC), summing to 31 s.", "r²SCAN single point with band energies, 2 runs (4 atoms, 16×16×16 k-mesh, spin-polarised): 15 s (bands at 5 k-points) and 21 s (bands at 145 k-points) on 4 vCPUs (AMD EPYC).", "r²SCAN single point with density of states (4 atoms, 14×14×14 k-mesh, spin-polarised): 21 s on 4 vCPUs (AMD EPYC).", "r²SCAN+SOC single point with density of states (4 atoms, 14×14×14 k-mesh): 28 s on 16 vCPUs (AMD EPYC).", "Together these used 39 vCPU-minutes."]}}